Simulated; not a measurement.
{"formula": "BaNb7O9", "space_group": "P4/mmm", "property": "dilute substitutional solute", "of": {"solute": "Ir"}, "method": {"name": "r²SCAN supercell, relaxed in a fixed cell and corrected for its strain", "program": "dft", "known_error": "In pure non-magnetic metals, plain r²SCAN missed 22 measured heats of solution by 0.13 eV on average and up to 0.5, 32 changes of volume by 0.6 Å³ and up to 3.8, with transition metals' the worst, and 18 bindings with a vacancy by 0.07 eV and up to 0.2, and all three heats at saturation were 0.3 to 0.7 eV too high; no compound was checked."}, "notes": ["One atom of Ir took the place of one of O or Nb or Ba in a supercell of 85 atoms that repeats every 9.4 Å, and the atoms were relaxed in the fixed cell. Each of eight unlike sites was calculated.", "An element's sites are numbered in the order in which the structure lists them."], "values": {"replaces": "O", "site": ["O", "2g", 0, 0, 0.3345], "heat_of_solution_from_its_element_eV": 3.05, "chemical_potential_of_the_replaced_atom_for_that_heat_from_its_element_eV": -4.47, "heat_of_solution_at_saturation_eV": 4.77, "change_of_volume_Å3_per_solute_atom": 9.9}, "structure": {"cell": {"a": 4.201, "c": 12.443}, "sites": [["Ba", "1a", 0, 0, 0], ["Nb", "1d", 0.5, 0.5, 0.5], ["Nb", "2h", 0.5, 0.5, 0.1684], ["Nb", "4i", 0, 0.5, 0.3285], ["O", "1c", 0.5, 0.5, 0], ["O", "2e", 0, 0.5, 0.5], ["O", "2g", 0, 0, 0.3345], ["O", "4i", 0, 0.5, 0.1608]], "relaxed_in": "r²SCAN", "starting_structure": "a measured one from the Crystallography Open Database"}, "ground_state": {"method": "r²SCAN", "program": "dft", "energy_above_hull_meV_per_atom": 0, "magnetic_order": "none"}, "notes_on_the_results": {"notes": ["Its heat of solution on O3 is 3.05 eV, counted from fcc Ir (space group Fm-3m). That is for the growth of the host that favours the solute most, with a chemical potential, counted from the element at 0 K, of −4.47 eV for O, in equilibrium with elemental Nb and solid Ba₃Nb₁₆O₂₃ from the Materials Project. The heat would be 3.09 eV on O2, 3.61 eV on Nb3, 3.73 eV on Nb1, 4.19 eV on O4, 4.51 eV on O1, 4.58 eV on Nb2 and 7.05 eV on Ba, in the growth that favours each. So those differences needn't be site preferences. The Ir prefers the site of O3 to that of Nb3 by 0.69 eV where the host is grown poorest in O, and the site of O3 to that of Nb3 by 0.40 eV where it is poorest in Nb or Ba. At saturation the heat on O3 is 4.77 eV, with chemical potentials, counted from the elements at 0 K, of −1.56 eV for Ir and −4.31 eV for O, in equilibrium with solid NbO from the Materials Project, solid Ba₃Nb₁₆O₂₃ from the Materials Project and solid Nb₃Ir from the Materials Project. The higher the heat at saturation, the less dissolves.", "With the Ir on O3, relaxing moves the nearest atoms: 4 Nb by 0.09 Å outwards. The Ir ends 1.04 Å off the site, and as nearest neighbours has 4 O at 2.50 Å and 4 Nb at 2.50 Å. By the cell's stress and the host's bulk modulus, each atom of Ir would swell the crystal by 9.9 Å³, or 76% of a mean atom's volume. For the fixed cell's strain, 0.04 eV has been taken off its energy there. For a large misfit, larger cells changed the heats by up to 0.2 eV in our three tests, and may change them by more. The Ir has next to no moment.", "On O2 the Ir would change the volume by +10.6 Å³, ends 1.04 Å off the site, has next to no moment, and has 4 Nb at 2.48 to 2.52 Å and 4 O at 2.51 Å. On Nb3 it would change the volume by −2.6 Å³, has next to no moment, and has 4 O at 2.05 to 2.10 Å. On Nb1 it would change the volume by −2.9 Å³, has next to no moment, and has 4 O at 2.08 Å. On O4 it would change the volume by +12.9 Å³, ends 0.96 Å off the site, has next to no moment, and has 3 Nb at 2.40 to 2.45 Å, 3 O at 2.50 to 2.58 Å and 1 Ba at 2.80 Å. On Ba it would change the volume by −0.6 Å³, ends 0.94 Å off the site, has a moment of 1.16 μB, and has 3 O at 2.16 to 2.32 Å.", "No site between the atoms was calculated. Each cell was relaxed again after the Ir had been pushed 0.3 Å off its place, so that no symmetry could hold it. That lowered the cell's energy by 1.80 eV for the lone Ir on O2, 0.25 eV for the lone Ir on O1 and 0.61 eV for the lone Ir on Ba, and the results above are for those forms. A lower form may still have been missed. Zero-point motion and the entropy of vibrations are left out."]}, "run_times": {"this_property": ["Choice of a supercell: 2 s on 16 vCPUs (AMD EPYC).", "r²SCAN single point, 25 runs: from 41 s (17 atoms, 720 k-points) to 12 min (85 atoms, 144 k-points, spin-polarised) on 16 vCPUs (AMD EPYC), summing to 99 min.", "r²SCAN relaxation in a fixed cell, 28 runs (85 atoms, 18 k-points): from 43 s (5 steps) to 7.5 min (spin-polarised, 15 steps) on 16 vCPUs (AMD EPYC), summing to 49 min.", "Together these used 40 vCPU-hours.", "Its runs, timed or not, include those on the perfect crystal, but not any shared ones behind its elements' energies and its competing phases."]}}